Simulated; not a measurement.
{"formula": "BaCaZnP2", "space_group": "Cmc2_1", "property": "band gap", "method": {"name": "HSE06, without phonons or spin–orbit coupling, but for the values that name the coupling", "program": "dft", "known_error": "In our tests on 150 semiconductors to which it gave 1 to 4 eV, HSE06 missed the measured gap by 0.3 eV on average, and was up to about 1 eV too narrow in ionic ones."}, "notes": ["Coordinates of k are in the reciprocal axes of the conventional cell."], "structure": {"cell": {"a": 4.205, "b": 16.826, "c": 6.932}, "sites": [["Ba", "4a", 0, 0.2021, 0], ["Ca", "4a", 0, 0.0251, 0.2988], ["Zn", "4a", 0, 0.4114, 0.1404], ["P", "4a", 0, 0.1563, 0.5543], ["P", "4a", 0, 0.446, 0.5078]], "relaxed_in": "r²SCAN+rVV10", "starting_structure": "a calculated one from the Open Quantum Materials Database"}, "values": {"band_gap_eV": 1.19, "gap_type": "indirect", "valence_top_at": "Γ", "conduction_bottom_at": "zone-boundary point k = (0, 1, 0)", "least_direct_gap_eV": 1.33, "least_direct_gap_at": "zone-boundary point k = (0, 1, 0)", "band_gap_with_spin_orbit_eV": 1.18}, "ground_state": {"method": "r²SCAN+rVV10", "program": "dft", "energy_above_hull_meV_per_atom": 0, "band_gap_eV": 0.85, "magnetic_order": "none"}, "notes_on_the_results": {"notes": ["The gap with spin–orbit coupling is HSE06's, less the 0.01 eV that the coupling takes from the gap in r²SCAN on this structure."]}, "run_times": {"this_property": ["HSE06 single point (10 atoms, 80 k-points): 27 s on 16 vCPUs (AMD EPYC).", "r²SCAN single point, 2 runs (10 atoms): 11 s (48 k-points) and 21 s (162 k-points) on 4 vCPUs (AMD EPYC).", "r²SCAN single point with band energies (10 atoms, 135 k-points, bands at 99 k-points): 15 s on 16 vCPUs (AMD EPYC).", "r²SCAN single point with band energies (10 atoms, 135 k-points, bands at 8 k-points): 18 s on 4 vCPUs (AMD EPYC).", "r²SCAN+SOC single point with band energies (10 atoms, 60 k-points, with a search for the band edges over many further k-points): 37 s on 16 vCPUs (AMD EPYC).", "Together these used 24 vCPU-minutes.", "Of these, the runs added for a study of the band edges with spin–orbit coupling (methods run: r²SCAN, r²SCAN+SOC) used 17 vCPU-minutes.", "A calculation may also rest on runs that weren't added for it."]}}